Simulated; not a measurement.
{"material": "amorphous In₇₄Si₁₈Sn₈ oxide", "family": "amorphous oxide semiconductors", "design": {"base": "In", "second": "Si", "second_percent": 18, "third": "Sn", "third_percent": 8, "fourth": null, "fourth_percent": 0}, "nominal_atomic_percent": {"In": 28.14, "O": 61.98, "Si": 6.84, "Sn": 3.04}, "method": "One cell of this glass, which learned potentials quenched from the melt and DFT then relaxed. One cell's values scatter about the glass's. Springs kept the hot anions from pairing. So fast a quench leaves more disorder than a real glass has, and the composition may really crystallise or unmix. VASP then calculated the cells in r²SCAN+rVV10 at one k-point, without spin. A cell counts as relaxed if no force is over 0.15 eV/Å. A learned potential proposes how the ions follow a strain or a field, and directions in which it slides are pinned. That can leave one cell's modulus a fifth too high. The moduli are Voigt's averages, an upper bound. Neighbours are counted within 1.32 times the cation's usual distance to its three nearest anions, and their means are over the cations. The mean bond length averages each kind of bond's median. The formation energy is from the elements' crystals and molecules, whose runs had their own cutoff and k-meshes, with no correction. The electrons' responses are plain r²SCAN's. ε∞ is from our DFT code, by perturbation theory on a 3×3×3 mesh, with the cells as VASP had relaxed them. The ions' part of κ is VASP's, with Born charges from a finite field at one k-point. The spectrum is VASP's, of independent electrons on a 3×3×3 mesh, with the empty bands raised by HSE06's shift. Tauc's line is fitted where α is 30,000 to 200,000 per cm, and no gap is given where it ends well below the cells' lowest transitions. The index is at 633 nm, from our DFT code's ε∞, with that spectrum's dispersion.", "check_against_measurements": {"summary": "Against measurements on dense films and bulk glasses of oxides and oxynitrides, this method's mean error, and its root-mean-square error in a change, were: density 1% low and 5% (45 cases); Young's modulus 18% low and 21% (29 cases); index 1% high and 3% (34 cases); dielectric constant κ 3% low and 37% (76 cases); Tauc gap 13% low and 23% (31 cases, and 1 with no value). Over amorphous materials of all sorts, they were 1% high and 2% for 50 bond lengths, and 1% high and 13% for 53 coordination numbers. No formation energy or thermal conductivity was compared. Those cases had ε∞ from VASP's finite field at one k-point, so the index and κ with our DFT code's ε∞ haven't been compared with measurements.", "properties": {"density": {"bar": "met", "least_change_taken_as_resolved": "12%"}, "Young's modulus": {"bar": "missed, with an error in a change of 21% (23% among films), against a bar of 11% and 64% for predicting no change", "least_change_taken_as_resolved": "26%"}, "refractive index": {"bar": "missed, with an error in a change of 4.1% among films, against a bar of 3.5% and 19% for predicting no change", "least_change_taken_as_resolved": "7%"}, "dielectric constant κ": {"bar": "missed, with an error in a change of 37% (45% among films), against a bar of 15% and 90% for predicting no change", "least_change_taken_as_resolved": "57%"}, "mean bond length": {"bar": "missed, with an error in a change of 2.7% among films, against a bar of 2% and 22% for predicting no change", "least_change_taken_as_resolved": "4%"}, "mean coordination number": {"bar": "missed, with an error in a change of 13% (15% among films), against a bar of 10% and 69% for predicting no change", "least_change_taken_as_resolved": "17%"}}}, "atoms_in_the_cell": {"In": 28, "O": 62, "Si": 7, "Sn": 3}, "density_g_per_cm3": 5.899, "youngs_modulus_gpa": 104.569, "mean_coordination": 5.263, "mean_bond_length_angstrom": 2.064, "formation_energy_ev_per_atom": -2.02, "static_dielectric_constant": 11.725, "refractive_index": 2.01, "bulk_modulus_gpa": 96.168, "shear_modulus_gpa": 39.646, "electronic_dielectric_constant": 3.866, "hse06_gap_between_levels_at_gamma_ev": 2.63, "failures": [], "structure_from_the_learned_potential": {"cubic_cell_side_angstrom": 11.04, "positions_angstrom": {"In": [[8.356, 5.203, 9.426], [3.057, 9.929, 10.037], [3.838, 10.746, 2.051], [6.369, 10.789, 4.717], [0.502, 5.397, 0.576], [0.023, 8.135, 2.483], [3.604, 7.094, 1.408], [9.649, 0.185, 2.614], [5.475, 4.48, 0.468], [5.887, 7.295, 9.312], [7.459, 7.326, 6.095], [2.178, 4.345, 5.737], [8.327, 0.121, 9.16], [5.627, 5.702, 3.635], [6.853, 10.603, 0.846], [0.374, 3.027, 2.743], [1.515, 0.645, 7.762], [2.466, 6.535, 8.057], [8.862, 5.228, 3.422], [9.007, 2.83, 0.491], [9.634, 1.446, 5.574], [6.63, 2.151, 2.992], [4.868, 1.736, 9.62], [1.512, 1.395, 0.282], [0.081, 6.978, 5.565], [10.622, 3.044, 8.756], [3.363, 3.164, 2.418], [4.346, 1.663, 6.383]], "O": [[10.522, 6.498, 3.641], [10.155, 4.496, 10.256], [3.97, 3.616, 10.094], [2.381, 6.471, 5.836], [5.118, 6.498, 0.02], [8.528, 9.753, 10.782], [6.925, 8.818, 4.488], [3.27, 10.004, 3.958], [10.678, 1.611, 1.204], [4.432, 6.142, 8.238], [5.914, 5.962, 5.637], [6.471, 0.463, 10.036], [8.833, 5.826, 5.631], [1.973, 5.434, 10.022], [1.942, 8.336, 9.17], [1.495, 2.721, 9.571], [0.418, 7.049, 7.686], [2.274, 0.821, 5.784], [4.286, 7.376, 3.45], [1.242, 10.99, 9.755], [10.977, 1.426, 3.911], [1.681, 3.525, 1.114], [4.27, 5.097, 2.143], [4.186, 3.797, 5.766], [6.935, 5.75, 8.067], [5.619, 2.826, 7.859], [5.793, 0.085, 2.576], [0.145, 4.838, 6.103], [7.365, 4.005, 10.817], [10.521, 10.528, 5.25], [8.845, 10.787, 7.203], [8.04, 1.25, 1.554], [9.171, 4.123, 7.69], [9.412, 8.294, 6.272], [5.558, 10.758, 6.686], [5.159, 2.632, 1.494], [3.884, 8.68, 6.602], [3.6, 0.7, 0.053], [5.449, 1.606, 4.66], [4.755, 9.253, 9.008], [3.553, 0.895, 8.206], [8.988, 9.154, 2.828], [3.519, 9.095, 0.844], [10.201, 8.517, 9.452], [1.533, 6.868, 1.59], [1.182, 8.574, 4.62], [7.049, 4.189, 3.104], [0.289, 9.697, 7.496], [2.469, 4.291, 7.842], [7.491, 6.79, 3.164], [2.393, 1.173, 2.534], [9.955, 4.266, 1.905], [9.231, 3.421, 5.037], [6.643, 8.729, 1.673], [0.491, 10.167, 2.49], [8.151, 0.812, 4.215], [6.489, 8.454, 7.517], [7.972, 7.227, 10.049], [9.272, 1.813, 9.706], [9.946, 7.448, 0.76], [10.974, 1.849, 7.136], [1.964, 3.746, 3.838]], "Si": [[7.534, 8.41, 2.968], [9.953, 9.776, 6.542], [9.132, 8.215, 10.641], [9.596, 4.507, 6.181], [2.519, 4.007, 9.452], [0.452, 8.428, 8.546], [5.119, 9.367, 7.399]], "Sn": [[5.373, 4.717, 7.169], [3.132, 8.145, 4.841], [1.427, 10.966, 4.158]]}}, "structure_relaxed_by_dft": {"cubic_cell_side_angstrom": 11.024, "positions_angstrom": {"In": [[8.359, 5.209, 9.415], [3.053, 9.908, 10.033], [3.835, 10.725, 2.056], [6.324, 10.769, 4.7], [0.509, 5.388, 0.584], [0.035, 8.125, 2.477], [3.61, 7.075, 1.412], [9.627, 0.185, 2.609], [5.476, 4.468, 0.477], [5.881, 7.287, 9.301], [7.453, 7.33, 6.081], [2.175, 4.332, 5.734], [8.329, 0.124, 9.15], [5.618, 5.684, 3.638], [6.839, 10.584, 0.838], [0.376, 3.018, 2.74], [1.514, 0.648, 7.759], [2.465, 6.525, 8.053], [8.851, 5.22, 3.407], [8.998, 2.827, 0.489], [9.601, 1.448, 5.568], [6.629, 2.142, 2.986], [4.864, 1.726, 9.605], [1.509, 1.385, 0.288], [0.074, 6.967, 5.56], [10.615, 3.057, 8.729], [3.371, 3.142, 2.428], [4.334, 1.672, 6.369]], "O": [[10.505, 6.494, 3.633], [10.162, 4.509, 10.225], [3.979, 3.608, 10.079], [2.375, 6.464, 5.828], [5.101, 6.478, 0.011], [8.529, 9.757, 10.789], [6.903, 8.802, 4.476], [3.275, 9.99, 3.966], [10.657, 1.605, 1.2], [4.432, 6.136, 8.218], [5.925, 5.951, 5.63], [6.467, 0.459, 10.012], [8.825, 5.829, 5.62], [1.982, 5.429, 10.018], [1.936, 8.321, 9.168], [1.496, 2.705, 9.563], [0.407, 7.031, 7.686], [2.269, 0.824, 5.779], [4.282, 7.359, 3.457], [1.231, 10.961, 9.749], [10.949, 1.426, 3.913], [1.693, 3.517, 1.114], [4.263, 5.08, 2.151], [4.191, 3.807, 5.759], [6.935, 5.745, 8.061], [5.625, 2.819, 7.845], [5.79, 0.069, 2.57], [0.141, 4.82, 6.097], [7.368, 4.014, 10.808], [10.512, 10.513, 5.23], [8.845, 10.785, 7.192], [8.024, 1.251, 1.545], [9.136, 4.107, 7.671], [9.4, 8.286, 6.272], [5.55, 10.758, 6.68], [5.16, 2.611, 1.485], [3.871, 8.677, 6.605], [3.601, 0.692, 0.059], [5.389, 1.608, 4.617], [4.75, 9.244, 9.007], [3.546, 0.898, 8.191], [8.955, 9.147, 2.802], [3.495, 9.07, 0.858], [10.166, 8.533, 9.421], [1.543, 6.851, 1.604], [1.177, 8.566, 4.613], [7.038, 4.177, 3.092], [0.31, 9.682, 7.473], [2.457, 4.28, 7.835], [7.476, 6.775, 3.15], [2.381, 1.163, 2.536], [9.948, 4.264, 1.894], [9.202, 3.421, 5.012], [6.6, 8.704, 1.654], [0.487, 10.156, 2.479], [8.116, 0.807, 4.216], [6.485, 8.451, 7.509], [7.957, 7.231, 10.041], [9.268, 1.82, 9.685], [9.956, 7.436, 0.747], [10.962, 1.849, 7.118], [1.968, 3.735, 3.839]], "Si": [[7.501, 8.396, 2.951], [9.948, 9.769, 6.528], [9.123, 8.214, 10.63], [9.571, 4.498, 6.166], [2.519, 3.995, 9.45], [0.448, 8.42, 8.537], [5.114, 9.365, 7.398]], "Sn": [[5.386, 4.711, 7.16], [3.126, 8.133, 4.841], [1.419, 10.948, 4.156]]}}, "run_times": ["r²SCAN response to a field in our DFT code, 4 runs (100 atoms): 26 to 32 s each on one H100."]}